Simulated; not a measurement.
{"formula": "IrCuAl2", "space_group": "Cmme", "property": "surface energy and work function", "of": {"face": "(1 1 0)", "termination": "IrCuAl2, with IrCuAl2 at 2.15 Å beneath it as cut"}, "method": {"name": "r²SCAN on a slab", "program": "dft", "known_error": "In our r²SCAN tests, work functions were 0.2 eV too low on average and up to 0.7 (37 faces of 16 crystals), and five elements' mean surface energies within 21% of measurement; compounds' are untested."}, "notes": ["The surface stress is rough: in our test on one face of a metal, it went from 0.8 to 1.9 N/m with the mesh and the thickness.", "The cut breaks 16.1 Ir–Al (2.56 to 2.65 Å), 12.1 Al–Al (2.54 to 2.93 Å), 8.1 Cu–Al (2.54 Å), 8.1 Ir–Cu (2.90 Å) and 4.0 Cu–Cu (2.54 Å) bonds per nm², for the two new faces together.", "The slab is bare and stoichiometric. A learned potential (PET-OMat) chose its cut and starting positions, from which r²SCAN relaxed it. A reconstruction may have been missed, and no other thickness was tried.", "The values leave out spin–orbit coupling."], "structure": {"cell": {"a": 5.071, "b": 8.055, "c": 5.204}, "sites": [["Ir", "4g", 0, 0.25, 0.3195], ["Cu", "4a", 0.25, 0, 0], ["Al", "4b", 0.25, 0, 0.5], ["Al", "4g", 0, 0.25, 0.8279]], "relaxed_in": "r²SCAN", "starting_structure": "a calculated one from the Materials Project", "slab": {"atoms": 24, "thickness_A": 12.9, "surface_cell": {"a": 4.76, "b": 5.2, "gamma": 90.0}}}, "values": {"surface_energy_J_per_m2": 1.75, "work_function_eV": 4.81, "tensile_surface_stress_averaged_over_directions_N_per_m": 3.5, "outer_atoms_move_out_from_slab_middle_A": {"Al": {"least": 0.01, "greatest": 0.19}, "Ir": -0.15, "Cu": -0.03}}, "ground_state": {"method": "r²SCAN", "program": "dft", "energy_above_hull_meV_per_atom": 0, "magnetic_order": "none"}, "run_times": {"this_property": ["The learned potential PET-OMat, first guess at the structure, which DFT may not use (8 atoms): 6 s on 4 vCPUs (AMD EPYC).", "The learned potential PET-OMat, screening and relaxations of candidate slabs, 3 runs (at most 112 atoms): from 33 s (1 face) to 97 s (13 faces) on 16 vCPUs (Intel Xeon), summing to 2.8 min.", "r²SCAN relaxation in a fixed cell, 4 runs (cell with vacuum): from 21 s (24 atoms, 56 k-points, 4 steps) to 59 s (48 atoms, 40 k-points, 5 steps) on 16 vCPUs (AMD EPYC), summing to 2.1 min.", "r²SCAN single point, 8 runs: from 11 s (8 atoms, 1,872 k-points) to 68 s (48 atoms, 77 k-points, cell with vacuum) on 16 vCPUs (AMD EPYC), summing to 3.8 min.", "Together these used 2.3 vCPU-hours.", "These runs were for 4 cuts of its faces together."]}}